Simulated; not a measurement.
{"formula": "Ca5YPd6", "space_group": "Cmmm", "property": "orbital make-up of the electronic states", "method": {"name": "r²SCAN, with Löwdin's projections of the states", "program": "our DFT code", "known_error": "In our tests on 61 crystals, our DFT code and VASP agreed within 0.05 eV on a centre and 1 point on a share nine times in ten, but another choice of orbitals often changes a share by 10 to 60% of itself, and typically moves a centre by 0.1 eV, or by 0.3 for an early metal's d and 0.7 for a metal's p."}, "notes": ["Our DFT code projects the states on free atoms' orbitals, made orthogonal by Löwdin's method, and our own script averages over energy, so counts and shares are approximate.", "A shell's centre is the mean energy of the middle 80% of its filled states, over all its element's atoms, and its marks are the means around their 10% and 90% points. Its count includes its share of the bonds, so a formally empty shell has one too.", "Energies are from the Fermi level, and states are counted down to −12 eV, or −17 for Y 4d. A shell may have gaps between its marks, so its centre is a mean and needn't be a level. Weight in a distant band can pull a mark far out, and the centre too.", "Densities of states are of both spins, and are converged to about 5%, except beside narrow peaks and in dips. Those at the Fermi level are averaged over about 0.1 eV, so beside a steep edge they take in its tail.", "The empty d shell of Ca is projected on for the shares, and not for the counts.", "The d shells of Ca and Y are wide enough to take in part of the neighbours' states, so their weight in the filled states and at the Fermi level can be too high."], "caution": "Some of these results are doubtful; see the notes after them.", "structure": {"cell": {"a": 4.949, "b": 14.85, "c": 7.03}, "sites": [["Ca", "2a", 0, 0, 0], ["Ca", "4i", 0, 0.3339, 0], ["Ca", "4j", 0, 0.3296, 0.5], ["Y", "2d", 0, 0, 0.5], ["Pd", "4l", 0, 0.5, 0.2669], ["Pd", "8n", 0, 0.1606, 0.2537]], "relaxed_in": "r²SCAN", "starting_structure": "a calculated one from the Alexandria database"}, "values": {"filled_shells": {"Y 4d": {"electrons_per_atom": 2.0, "centre_eV": -2.45, "lower_mark_eV": -3.7, "upper_mark_eV": -0.4}, "Pd 4d": {"electrons_per_atom": 9.6, "centre_eV": -2.86, "lower_mark_eV": -3.5, "upper_mark_eV": -2.1}}, "states_at_the_fermi_level_per_eV_per_atom": 0.26, "mean_states_per_eV_per_atom_in_ranges_from_the_fermi_level": {"−1.5 to 0 eV": 0.37, "−0.3 to 0 eV": 0.28, "0 to 0.3 eV": 0.31, "0 to 1.5 eV": 0.51}, "shares_at_the_fermi_level_percent": {"Ca 3d": 31, "Pd 4d": 17, "Y 4d": 12, "the rest": 40}, "states_at_the_fermi_level_per_eV_per_atom_of_its_element": {"Ca 3d": 0.19, "Y 4d": 0.38, "Pd 4d": 0.089}}, "ground_state": {"method": "r²SCAN", "program": "our DFT code", "energy_above_hull_meV_per_atom": 1, "magnetic_order": "none"}, "notes_on_the_results": {"notes": ["Within 1.5 eV of the Fermi level the density of states, per eV and atom and averaged over about 0.1 eV, is highest (0.61) at +1.00 eV. Within 1.5 eV of the Fermi level it is lowest (0.26) at +0.05 eV.", "The rest of the states lies in shells that aren't named, such as most elements' outer s, or in no orbital, as between the atoms. At the Fermi level it is so large that the named shells are a poor description. Most metals' empty p shells aren't projected on, so their neighbours' counts and shares take in part of that weight."]}, "run_times": {"this_property": ["Our DFT code, r²SCAN single point with density of states, 2 runs (12 atoms, 320 k-points, 1,960-point k-mesh for the density of states): 52 to 60 s each on 16 vCPUs (AMD EPYC).", "Of these, the runs added for the analysis of the shells (methods run: r²SCAN) used 14 vCPU-minutes.", "Of these, the runs added for the analysis of the Fermi level (methods run: r²SCAN) used 16 vCPU-minutes.", "A calculation may also rest on runs that weren't added for it."]}}